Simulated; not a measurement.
{"formula": "SrAg2PuF8", "space_group": "Pmmm", "property": "altermagnetism and spin splitting", "method": {"name": "r²SCAN+U (U = 1 eV on Pu)", "program": "dft", "known_error": "Its classing of a given order agreed with a second analysis for all 137 antiferromagnets in our tests, so it is as sure as the calculated order and structure."}, "notes": ["These values belong to the calculated collinear order, which may well not be the real one, and another order would have others.", "The values leave out spin–orbit coupling.", "The remaining notes are on the crystal's structure and ground state.", "The moments on plutonium are the spins alone, without the orbital moment, which opposes the spin and is usually as large or larger. The real moments on plutonium, and their order, may be quite different, or they may vanish.", "r²SCAN+U can choose the wrong magnetic order, or give one to a crystal that really has none."], "caution": "The crystal's structure or ground state is in some doubt; see the notes after the results.", "values": {"is_altermagnet": false, "largest_spin_moment_within_a_sphere_μB": 3.56}, "structure": {"cell": {"a": 3.976, "b": 5.8, "c": 8.046}, "sites": [["Ag", "2q", 0, 0, 0.2327], ["Sr", "1f", 0.5, 0.5, 0], ["Pu", "1h", 0.5, 0.5, 0.5], ["F", "2m", 0, 0.2577, 0], ["F", "2n", 0, 0.2859, 0.5], ["F", "4v", 0.5, 0.2763, 0.2779]], "relaxed_in": "r²SCAN+U (U = 1 eV on Pu)", "starting_structure": "a calculated one from the Alexandria database"}, "ground_state": {"method": "r²SCAN+U", "program": "dft", "energy_above_hull_meV_per_atom": 26, "magnetic_order": "antiferromagnetic", "kind_of_order_is_decided_in_this_method": false}, "notes_on_the_results": {"notes": ["In the calculated order, spins are opposed in all of the Pu–Pu pairs at 3.98 Å. The real crystal's pattern can be another.", "It isn't an altermagnet, since a translation takes one spin's atoms to the other's, which makes the two spins' bands the same at every k-point. None of the orders that were searched is one.", "The remaining notes are on the crystal's structure and ground state.", "The magnetic order is undecided, since the lowest states are too close to rank with confidence.", "The gap depends on the order: in r²SCAN+U and on the same k-points, another state, with a net moment of 4.0 μB per formula unit, has a gap that is 0.08 eV narrower.", "An order of the f orbitals shifts atoms by up to 0.02 Å, which is averaged out in the structure that is given."]}}